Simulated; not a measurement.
{"material": "monolayer ZrSe₂ on Ni(111)", "family": "contacts to monolayer semiconductors", "design": {"channel": "ZrSe2", "contact": "Ni", "face": null}, "method": "r²SCAN+rVV10 with PAW at 420 eV and 0.1 eV of Gaussian smearing relaxes one sheet on a slab at least 6.5 Å thick, from a structure that the learned potential PET-MAD has chosen and relaxed. A metal's values are the mean of two thicknesses. The free sheet's band edges are HSE06's, with spin–orbit shifts from r²SCAN in VASP.", "check_against_measurements": {"summary": "Against published spectra of 18 monolayers on clean conductors (such as those of Bruix et al.), hole barriers were 0.20 eV off (root mean square, and 0.64 at worst), and the change from one channel to another 0.13 eV off, while three monolayer transistors' electron barriers (Xing et al. and Liu et al.) were 0.16 to 0.63 eV under the calculated ones. The change from one contact to another is much less sure: in those spectra it was 0.23 eV off, no better than predicting no change (0.20), and in devices, mostly of thicker flakes that were calculated as one sheet, it was 0.34 eV off against 0.42, a gain that rests on one laboratory's series, with only 5 of 14 large calculated changes measured at half their size or more. One more measured contact gave no result, as its relaxation didn't settle. A later comparison, with one spectrum each of MoSSe, WSSe, PtTe₂, phosphorene, arsenene and PbI₂ (such as that of Sakano et al.), was worse: their hole barriers were 0.38 eV off (0.73 for phosphorene), and a change of channel 0.41 eV, against 0.73 for predicting none. Beyond those, only the dichalcogenides of Mo and W, PtSe₂, InSe and GaSe were compared. The other properties, the metallic compounds and most of the other contacts weren't.", "properties": {"electron barrier": {"bar": "missed, with an error of 0.23 eV in a change of contact in spectra, against 0.20 for predicting no change, though it met the bar in devices and, over all the spectra, for a change of channel", "least_change_taken_as_resolved": "0.45 eV"}, "hole barrier": {"bar": "missed, with an error of 0.23 eV in a change of contact in spectra, against 0.20 for predicting no change, though it met the bar in devices and, over all the spectra, for a change of channel", "least_change_taken_as_resolved": "0.45 eV"}}, "failed": {"a barrier's change between two contacts, against spectra": "an error in a change of 0.23 eV, against a bar of 0.40 and 0.20 for predicting no change, though it beat that against devices"}}, "no_result": "The electrons did not reach self-consistency.", "run_times": ["starting structure from the learned potential PET-MAD, 2 runs (44 to 51 atoms): 74 to 82 s each on 16 vCPUs (AMD EPYC).", "a step, with no result: 3,121 s on 16 vCPUs (AMD EPYC).", "r²SCAN+rVV10 relaxation in our DFT code (51 atoms): 1,743 s on 60 vCPUs (AMD EPYC).", "r²SCAN+rVV10 single points on the whole and its two parts in our DFT code (51 atoms): 1,734 s on 60 vCPUs (AMD EPYC).", "r²SCAN+rVV10 single point in our DFT code (51 atoms): 3,286 s on 60 vCPUs (Intel Xeon)."]}